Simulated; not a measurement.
{"formula": "La3AlVS7", "space_group": "P6_3", "property": "phonon spectrum", "method": {"name": "harmonic phonons by finite displacements in r²SCAN", "program": "The DFT code for the forces and phonopy 4.13 for the interpolation, with our own scripts for the force constants and sums", "known_error": "In our tests of r²SCAN on magnetic insulators, mostly with a U, the highest optical frequency at Γ, without any longitudinal shift, was typically 1% from the measured one and at worst 35% (17 crystals), and the entropy, which lacks the spins' part, up to 22% too low (4)."}, "notes": ["The force constants are from frozen waves at 4 distinct wavevectors, on a superlattice that is at least 12 Å across.", "The LO–TO splitting is from Born charges and ε∞ found by perturbation theory with PBEsol+U, on the crystal as relaxed in PBEsol+U, with a U of 2.4 eV on V, so the longitudinal modes and the highest frequency are less sure than the rest.", "The optical frequencies at Γ are without the shift of the longitudinal modes.", "The sums over the modes are given whether or not the crystal survives to each temperature, and leave out anharmonicity, thermal expansion and the spins' part.", "An instability between the calculated wavevectors could be missed, as could a weak one to a uniform strain.", "The Debye temperature is that of a Debye spectrum with the same mean frequency, and can lie far from the usual one, which rests on the sound waves.", "The dispersion's lines are in the reciprocal axes of the conventional cell, and run from Γ up to the wave that doubles the primitive cell. A point with * is interpolated, which is least sure for the lowest branches, and can make a real mode imaginary. At ζ = 0 the longitudinal modes have their shift for that direction.", "The remaining notes are on the crystal's structure and ground state.", "r²SCAN can choose the wrong magnetic order, or give one to a crystal that really has none."], "caution": "The crystal's structure or ground state is in some doubt; see the notes after the results.", "values": {"has_imaginary_modes": false, "highest_frequency_cm-1": 488, "optical_frequencies_at_gamma_cm-1": [52, 76, 76, 76, 76, 81, 88, 88, 91, 91, 104, 104, 110, 110, 127, 127, 140, 146, 146, 147, 147, 155, 171, 171, 173, 173, 177, 188, 188, 193, 194, 197, 197, 208, 208, 213, 216, 216, 221, 221, 226, 226, 242, 243, 243, 247, 247, 252, 259, 259, 260, 261, 264, 264, 276, 276, 278, 281, 284, 300, 300, 352, 354, 425, 425, 441, 441, 470, 474], "highest_longitudinal_frequency_at_gamma_cm-1": 485, "frequencies_at_zone_boundary_cm-1": {"M": [43, 45, 50, 53, 69, 76, 77, 78, 82, 85, 90, 91, 94, 96, 99, 104, 108, 113, 131, 137, 145, 149, 151, 154, 165, 169, 169, 172, 175, 178, 184, 187, 189, 196, 198, 202, 206, 209, 210, 218, 220, 221, 222, 227, 230, 238, 244, 247, 248, 252, 253, 256, 258, 262, 263, 267, 274, 278, 280, 285, 287, 293, 299, 302, 353, 353, 425, 436, 441, 446, 471, 473], "A": [54, 54, 55, 55, 72, 72, 74, 74, 76, 76, 95, 95, 109, 109, 113, 113, 124, 124, 136, 136, 137, 137, 148, 148, 149, 149, 155, 155, 177, 177, 184, 184, 189, 189, 196, 196, 212, 212, 217, 217, 226, 226, 227, 227, 230, 230, 243, 243, 252, 252, 257, 257, 268, 268, 269, 269, 271, 271, 275, 275, 287, 287, 293, 293, 357, 357, 432, 432, 433, 433, 487, 487], "L": [54, 54, 61, 61, 69, 69, 74, 74, 86, 86, 92, 92, 100, 100, 114, 114, 122, 122, 139, 139, 143, 143, 146, 146, 149, 149, 150, 150, 178, 178, 185, 185, 188, 188, 197, 197, 214, 214, 221, 221, 225, 225, 227, 227, 231, 231, 244, 244, 247, 247, 254, 254, 267, 267, 271, 271, 271, 271, 280, 280, 288, 288, 290, 290, 357, 357, 433, 433, 434, 434, 485, 485]}, "dispersion_cm-1": {"(ζ, 0, 0)": {"ζ = 0": [0, 0, 0, 52, 76, 76, 76, 76, 81, 88, 88, 91, 91, 104, 106, 110, 110, 127, 129, 140, 146, 147, 147, 155, 167, 171, 171, 173, 173, 177, 188, 188, 193, 194, 197, 198, 208, 209, 213, 216, 216, 221, 223, 226, 226, 242, 243, 243, 247, 252, 259, 259, 260, 261, 262, 264, 276, 276, 279, 281, 284, 290, 300, 303, 352, 354, 425, 441, 441, 441, 470, 474], "ζ = 1/4*": [27, 28, 42, 55, 69, 73, 76, 77, 81, 86, 90, 91, 91, 100, 104, 106, 109, 125, 130, 137, 144, 149, 150, 155, 166, 168, 170, 173, 174, 178, 186, 188, 191, 195, 199, 199, 207, 209, 211, 217, 217, 221, 222, 227, 228, 240, 244, 245, 247, 252, 256, 257, 259, 262, 263, 266, 273, 277, 280, 283, 286, 292, 299, 303, 352, 354, 425, 438, 441, 444, 470, 474], "ζ = 1/2": [43, 45, 50, 53, 69, 76, 77, 78, 82, 85, 90, 91, 94, 96, 99, 104, 108, 113, 131, 137, 145, 149, 151, 154, 165, 169, 169, 172, 175, 178, 184, 187, 189, 196, 198, 202, 206, 209, 210, 218, 220, 221, 222, 227, 230, 238, 244, 247, 248, 252, 253, 256, 258, 262, 263, 267, 274, 278, 280, 285, 287, 293, 299, 302, 353, 353, 425, 436, 441, 446, 471, 473]}, "(ζ, ζ, 0)": {"ζ = 0": [0, 0, 0, 52, 76, 76, 76, 76, 81, 88, 88, 91, 91, 104, 106, 110, 110, 127, 129, 140, 146, 147, 147, 155, 167, 171, 171, 173, 173, 177, 188, 188, 193, 194, 197, 198, 208, 209, 213, 216, 216, 221, 223, 226, 226, 242, 243, 243, 247, 252, 259, 259, 260, 261, 262, 264, 276, 276, 279, 281, 284, 290, 300, 303, 352, 354, 425, 441, 441, 441, 470, 474], "ζ = 1/3*": [44, 55, 57, 57, 63, 63, 79, 79, 83, 87, 87, 91, 97, 99, 101, 101, 115, 115, 118, 144, 145, 145, 153, 153, 164, 169, 169, 174, 176, 176, 186, 188, 188, 197, 197, 201, 208, 208, 210, 220, 220, 220, 224, 228, 228, 238, 244, 244, 248, 253, 254, 254, 260, 260, 267, 267, 269, 279, 285, 285, 285, 294, 300, 300, 353, 353, 425, 439, 439, 445, 472, 472], "ζ = 1/2": [43, 45, 50, 53, 69, 76, 77, 78, 82, 85, 90, 91, 94, 96, 99, 104, 108, 113, 131, 137, 145, 149, 151, 154, 165, 169, 169, 172, 175, 178, 184, 187, 189, 196, 198, 202, 206, 209, 210, 218, 220, 221, 222, 227, 230, 238, 244, 247, 248, 252, 253, 256, 258, 262, 263, 267, 274, 278, 280, 285, 287, 293, 299, 302, 353, 353, 425, 436, 441, 446, 471, 473]}, "(0, 0, ζ)": {"ζ = 0": [0, 0, 0, 53, 76, 76, 76, 76, 81, 88, 88, 91, 104, 104, 105, 110, 110, 127, 127, 140, 146, 146, 147, 147, 167, 171, 173, 173, 177, 177, 188, 188, 194, 197, 197, 197, 208, 208, 214, 216, 216, 221, 221, 226, 226, 242, 243, 243, 247, 247, 259, 259, 260, 260, 264, 264, 267, 276, 276, 279, 284, 298, 300, 300, 353, 354, 425, 425, 441, 441, 474, 486], "ζ = 1/4*": [37, 39, 58, 60, 64, 66, 67, 74, 79, 84, 87, 92, 107, 110, 110, 111, 122, 127, 131, 135, 146, 147, 148, 148, 149, 160, 162, 166, 176, 178, 184, 188, 192, 192, 193, 198, 205, 213, 216, 219, 220, 222, 227, 229, 229, 239, 243, 245, 247, 249, 255, 256, 260, 261, 265, 269, 271, 272, 273, 286, 290, 292, 293, 295, 356, 356, 426, 428, 438, 439, 480, 487], "ζ = 1/2": [54, 54, 55, 55, 72, 72, 74, 74, 76, 76, 95, 95, 109, 109, 113, 113, 124, 124, 136, 136, 137, 137, 148, 148, 149, 149, 155, 155, 177, 177, 184, 184, 189, 189, 196, 196, 212, 212, 217, 217, 226, 226, 227, 227, 230, 230, 243, 243, 252, 252, 257, 257, 268, 268, 269, 269, 271, 271, 275, 275, 287, 287, 293, 293, 357, 357, 432, 432, 433, 433, 487, 487]}}, "density_of_states": {"bin_width_cm-1": 25, "percent_of_modes": [0, 2, 7, 9, 7, 8, 7, 10, 9, 11, 11, 9, 0, 0, 3, 0, 0, 5, 1, 2]}, "mean_frequency_cm-1": 208, "mean_frequency_by_element_cm-1": {"La": 106, "Al": 338, "V": 202, "S": 233}, "debye_temperature_of_the_mean_frequency_K": 398, "widest_gap_cm-1": 68, "branch_groups": [{"branches": 64, "range_cm-1": [0, 303], "kinetic_energy_percent": {"S": 59, "La": 28}}, {"branches": 2, "range_cm-1": [352, 357], "kinetic_energy_percent": {"S": 98}}, {"branches": 4, "range_cm-1": [425, 446], "kinetic_energy_percent": {"Al": 59, "S": 40}}, {"branches": 2, "range_cm-1": [470, 488], "kinetic_energy_percent": {"Al": 63, "S": 37}}], "zero_point_energy_meV_per_atom": 38.6, "vibrational_free_energy_meV_per_atom": {"50 K": 38, "100 K": 35, "200 K": 19, "298 K": -7, "600 K": -129, "1000 K": -349}, "vibrational_entropy_J_per_K_mol_atoms": {"50 K": 2.8, "100 K": 9.3, "200 K": 21.1, "298 K": 29.8, "600 K": 46.3, "1000 K": 58.8}, "isochoric_heat_capacity_J_per_K_mol_atoms": {"50 K": 5.6, "100 K": 13.3, "200 K": 20.3, "298 K": 22.6, "600 K": 24.3, "1000 K": 24.7}, "isochoric_specific_heat_at_298_K_J_per_g_K": 0.377, "mean_on_site_force_constant_N_per_m": {"La": 114, "Al": 215, "V": 136, "S": 116}, "rms_displacement_along_one_axis_at_298_K_Å": {"La": 0.092, "Al": 0.091, "V": 0.083, "S": 0.093}, "rms_displacement_along_one_axis_at_0_K_Å": {"La": 0.037, "Al": 0.051, "V": 0.044, "S": 0.052}, "rms_displacement_by_axis_at_298_K_Å": {"La": {"c": 0.099, "perpendicular to c": 0.088}, "Al": {"c": 0.081, "perpendicular to c": 0.095}, "V": {"c": 0.086, "perpendicular to c": 0.082}, "S": {"c": 0.094, "perpendicular to c": 0.092}}}, "structure": {"cell": {"a": 10.173, "c": 6.148}, "sites": [["La", "6c", 0.144, 0.3753, 0], ["Al", "2b", "1/3", "2/3", 0.4225], ["V", "2a", 0, 0, 0.3128], ["S", "2b", "1/3", "2/3", 0.7837], ["S", "6c", 0.0894, 0.2274, 0.5653], ["S", "6c", 0.1008, 0.5798, 0.2787]], "relaxed_in": "r²SCAN", "starting_structure": "a calculated one from the Materials Project"}, "ground_state": {"method": "r²SCAN", "program": "dft", "energy_above_hull_meV_per_atom": 0, "magnetic_order": "antiferromagnetic"}, "notes_on_the_results": {"notes": ["The zone's boundary is listed only where a wave doubles the cell. The softest mode there has 78% of its kinetic energy on La and 19% on S, and moves the atoms mostly perpendicular to c. La moves furthest.", "The forces are those of its calculated antiferromagnetic order at 0 K.", "The remaining notes are on the crystal's structure and ground state.", "Without a U, the gap in r²SCAN of a compound with moments on an open d shell can be several times too narrow."]}, "run_times": {"this_property": ["r²SCAN single point, 109 runs (spin-polarised): from 56 s (24 atoms, 72 k-points) to 5.2 min (48 atoms, 36 k-points) on 16 vCPUs, summing to 4.2 h.", "PBEsol+U single point (24 atoms, 36 k-points, spin-polarised): 31 s on 4 vCPUs (AMD EPYC).", "PBEsol+U single point (24 atoms, 112 k-points, spin-polarised): 25 s on 16 vCPUs (AMD EPYC).", "PBEsol+U relaxation (24 atoms, 36 k-points, spin-polarised, 7 steps): 38 s on 16 vCPUs (AMD EPYC).", "PBEsol+U single point with band energies, 3 runs (24 atoms, 112 k-points, spin-polarised): from 50 s (bands at 34 k-points) to 2.0 min (bands at 105 k-points) on 16 vCPUs (AMD EPYC), summing to 4.2 min.", "PBEsol+U DFPT permittivity and Born charges with their ground state (24 atoms, 45 k-points, 96-point k-mesh for the field's response in a reduced basis, spin-polarised): 8.2 min on 16 vCPUs (AMD EPYC).", "phonopy, phonon spectrum and thermal properties from given force constants (24 atoms): 11 s on 4 vCPUs (Intel Xeon).", "phonopy, phonon density of states from given force constants (24 atoms): 5 s on 4 vCPUs (Intel Xeon).", "phonopy, phonon dispersion from given force constants (24 atoms): 2 s on 4 vCPUs (AMD EPYC).", "Together these used 71 vCPU-hours."]}}